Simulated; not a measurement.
{"formula": "Ra2PuTiO6", "space_group": "Fm-3m", "property": "magnetic ground state among collinear orders", "method": {"name": "r²SCAN", "program": "dft", "known_error": "On compounds of Ce, Yb and the actinides in our tests, it told rightly whether a magnet has a net moment or is an antiferromagnet in 29 of 41, and gave moments to 30 of 43 that have no magnetic order."}, "notes": ["The moments are spins alone, and a site's is that within a sphere whose radius is about 0.4 of its atom's shortest bond.", "The values with spin–orbit coupling rest on a further run, with no atom moved and the spins started along c. All the others leave it out. A small change in an actinide's spin doesn't show that the coupling matters little.", "Nearly all the compounds of Ra from which the hull is built are copies of like elements' compounds, so a missing competing phase is likelier than usual.", "A partly filled 5f shell has several states in r²SCAN, and a calculation can end in one that is up to 0.1 eV per atom above the lowest, with another gap and another ranking of the magnetic orders.", "The moments on plutonium are the spins alone, without the orbital moment, which opposes the spin and is usually as large or larger. The real moments on plutonium, and their order, may be quite different, or they may vanish.", "r²SCAN puts the filled 5f levels of plutonium too high and the empty ones too low, so the real gap may be much wider than r²SCAN's, as it was by 1.5 to 2 eV in our tests of three dioxides.", "With spin–orbit coupling a gap in r²SCAN is usually too narrow, so it needn't be nearer the real one than the gap without."], "caution": "Some of these results are doubtful; see the notes after them.", "values": {"magnetic_order": "antiferromagnetic", "kind_of_order_is_decided_in_this_method": true, "net_moment_μB_per_formula_unit": 0.0, "site_moments_μB": {"Pu": [3.6, -3.6], "O": [0.03, -0.03]}, "with_spin_orbit": {"sizes_of_spin_moments_μB": {"Pu": 3.35}}, "without_it_on_the_same_k_points": {"sizes_of_spin_moments_μB": {"Pu": 3.6}}, "list_of_orders": [{"order": "the ground state's order (spins opposed in half of the Pu–Pu pairs at 5.98 Å)", "energy_meV_per_magnetic_atom": -5.4}, {"order": "parallel spins", "energy_meV_per_magnetic_atom": 0}, {"order": "spins opposed in 2/3 of the Pu–Pu pairs at 5.98 Å", "energy_meV_per_magnetic_atom": 0.4}]}, "structure": {"cell": {"a": 8.452}, "sites": [["Ra", "8c", 0.25, 0.25, 0.25], ["Pu", "4a", 0, 0, 0], ["Ti", "4b", 0.5, 0.5, 0.5], ["O", "24e", 0.2635, 0, 0]], "relaxed_in": "r²SCAN", "starting_structure": "a guess, made by putting other elements into another crystal's structure, with its cell estimated from like compounds, by learned potentials and a fit to DFT's volumes"}, "ground_state": {"method": "r²SCAN", "program": "dft", "energy_above_hull_meV_per_atom": 30}, "notes_on_the_results": {"notes": ["By their coarse meshes of k-points, the list's energies can be several meV off.", "Spins are opposed in half of the Pu–Pu pairs at 5.98 Å and in all at 8.45 Å. The spins form alternating (111) layers, 4.9 Å apart.", "This is the lowest state found from three collinear starts. The list's distances and energies, per Pu, are from rougher runs with fewer k-points, on the structure relaxed from parallel spins. With the full k-points, and relaxed only where that promised a gain, this state lies 5.4 meV per Pu below parallel spins. Relaxing this order promised next to no gain, so its structure is the one to which the parallel start relaxed."]}}